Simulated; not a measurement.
{"formula": "AgCuAsS4", "space_group": "I-4", "property": "relaxed structure and formation energy", "method": {"name": "r²SCAN", "program": "dft", "known_error": "On compounds other than oxides and halides in our tests, it missed measured formation enthalpies by 0.06 eV per atom and volumes by 1.6% on average. Its competing phases and elements may have used any of our builds. Put on one zero, their energies agreed within 0.13 meV per atom in nine of ten, but about one magnetic run in fifty ended in another state."}, "notes": ["A learned potential took the relaxation's first steps, and DFT finished it. No distortion of lower symmetry was looked for, except any that an order of spins or orbitals brings, so the crystal may be unstable against one.", "The hull is built from a list of measured and predicted phases of these elements, in the same method. Most of those were relaxed by a learned potential and then loosely by DFT, which in a few left the potential's cell as it was.", "In our tests the cohesive energies of 22 transition metals missed by 0.4 eV per atom on average, and a compound carries its elements' errors in proportion.", "The states at the Fermi level are averaged over about 0.1 eV.", "Our list of phases has no other structure of this formula, so none was compared."], "caution": "Some of these results are doubtful; see the notes after them.", "structure": {"cell": {"a": 5.933, "c": 8.975}, "sites": [["Ag", "2a", 0, 0, 0], ["Cu", "2b", 0, 0, 0.5], ["As", "2c", 0, 0.5, 0.25], ["S", "8g", 0.2063, 0.2581, 0.3744]], "relaxed_in": "r²SCAN", "before_relaxation": {"source": "a calculated one from the Alexandria database", "space_group": "I-4", "cell": {"a": 5.935, "c": 9.253}, "sites": [["Ag", "2a", 0, 0, 0], ["Cu", "2b", 0, 0, 0.5], ["As", "2c", 0, 0.5, 0.25], ["S", "8g", 0.2076, 0.2568, 0.3743]]}}, "values": {"formation_energy_eV_per_atom": -0.11, "energy_above_hull_meV_per_atom": 91, "cohesive_energy_eV_per_atom": 3.17, "band_gap_eV": 0.0, "states_at_fermi_level_per_eV_per_atom": 0.61, "unenhanced_sommerfeld_coefficient_mJ_per_K2_per_mol_of_atoms": 1.44, "density_g_per_cm3": 3.94, "volume_Å3_per_atom": 22.57, "magnetic_order": "ferromagnetic", "kind_of_order_is_decided_in_this_method": true, "net_moment_μB_per_formula_unit": 0.87, "dimensions_of_bonding": 3, "is_polar": false, "nearest_neighbours_Å": {"As–S": 2.19, "Cu–S": 2.26, "Ag–S": 2.52}, "neighbours": {"Ag": "4 S at 2.52 Å [AgS₄ tetrahedron, angles 102 to 127°]", "Cu": "4 S at 2.26 Å [CuS₄ tetrahedron, angles 104 to 120°]", "As": "4 S at 2.19 Å [AsS₄ tetrahedron, angles 105 to 119°]", "S": "1 As at 2.19 Å, 1 Cu at 2.26 Å and 1 Ag at 2.52 Å"}, "lowest_mixture_of_other_formulas": [{"formula": "Cu9As4S12", "space_group": "R3", "share_of_atoms": 0.397, "formation_energy_eV_per_atom": -0.323, "structure_is_by_analogy": true}, {"formula": "Ag3AsS4", "space_group": "Pmn2_1", "share_of_atoms": 0.254, "formation_energy_eV_per_atom": -0.151, "structure_is_from": "the Materials Project"}, {"formula": "AgAsS2", "space_group": "R-3", "share_of_atoms": 0.191, "formation_energy_eV_per_atom": -0.177, "structure_is_from": "the Materials Project"}, {"formula": "S", "share_of_atoms": 0.159}], "energy_above_that_mixture_meV_per_atom": 91}, "notes_on_the_results": {"notes": ["Through its 4 S, Ag shares corners with 4 Cu and 4 As. Through its 4 S, Cu shares corners with 4 Ag and 4 As. Through its 4 S, As shares corners with 4 Ag and 4 Cu.", "The formation energy is relative to fcc Ag, fcc Cu, black As (not its usual form) and orthorhombic S₈.", "DFT often gives a metal weak moments that the real one lacks, so this one's may not be real."]}, "run_times": {"relaxation_and_ground_state": ["The learned potential PET-MAD, first guess at the structure, which DFT may not use (7 atoms): 18 s on 4 vCPUs (AMD EPYC).", "r²SCAN single point, 8 runs: from 8 s (7 atoms, 75 k-points, spin-polarised, light settings) to 45 s (14 atoms, 100 k-points, spin-polarised, light settings) on 4 vCPUs (AMD EPYC), summing to 2.1 min.", "r²SCAN single point, 8 runs (spin-polarised): from 10 s (7 atoms, 8×8×8 k-mesh, light settings) to 3.5 min (28 atoms, 256 k-points) on 16 vCPUs (AMD EPYC), summing to 8.3 min.", "r²SCAN relaxation (7 atoms, 245 k-points, spin-polarised, 5 steps): 13 s on 16 vCPUs (AMD EPYC).", "r²SCAN single point with band energies, 3 runs (7 atoms, 1,024 k-points, spin-polarised): from 22 s (bands at 15 k-points) to 30 s (bands at 209 k-points) on 16 vCPUs (AMD EPYC), summing to 80 s.", "Together these used 2.8 vCPU-hours."]}}